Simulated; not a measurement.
{"formula": "YN", "space_group": "P6_3/mmc", "property": "elastic stiffness", "method": {"name": "r²SCAN, from the stresses under strains of about 1% with the atoms relaxed, at 0 K", "program": "dft", "known_error": "In our tests of r²SCAN on semiconductors and insulators without moments, the bulk modulus was typically 6% from the measured one (167 crystals), and the shear modulus 4%, mostly too high (57)."}, "notes": ["The constants are the independent ones, in Voigt's notation, with x along a and y in the plane of a and b.", "The first three moduli are a polycrystal's, as Hill's means of Reuss's and Voigt's bounds, and they give the sound speeds and the Debye temperature. The hydrostatic bulk modulus is a single crystal's, in the limit of zero pressure. The minimum conductivity is Cahill's estimate of what vibrations alone would carry in the same solid fully disordered, at high temperature, and isn't the crystal's.", "An elastically stable crystal can still have unstable vibrations.", "The remaining notes are on the crystal's structure and ground state.", "The gap in r²SCAN is typically 20 to 30% too narrow, by our tests."], "caution": "Some of these results are doubtful; see the notes after them.", "structure": {"cell": {"a": 4.019, "c": 4.904}, "sites": [["Y", "2c", "1/3", "2/3", 0.25], ["N", "2d", "1/3", "2/3", 0.75]], "relaxed_in": "r²SCAN", "starting_structure": "a calculated one from the Materials Project"}, "values": {"bulk_modulus_GPa": 137, "shear_modulus_GPa": 55.4, "young_modulus_GPa": 146, "poisson_ratio": 0.32, "elastically_stable": true, "elastic_constants_GPa": {"C11": 184, "C12": 141, "C13": 74.2, "C33": 292, "C44": 103}, "density_g_per_cm3": 4.98, "hydrostatic_bulk_modulus_GPa": 137, "bulk_modulus_bounds_GPa": [137, 138], "shear_modulus_bounds_GPa": [40.5, 70.2], "universal_anisotropy_index": 3.7, "bulk_over_shear_modulus": 2.48, "young_moduli_along_x_y_z_GPa": [74.1, 74.1, 258], "linear_compressibilities_along_x_y_z_per_TPa": [2.59, 2.59, 2.11], "longitudinal_sound_speed_km_per_s": 6.51, "transverse_sound_speed_km_per_s": 3.33, "mean_sound_speed_km_per_s": 3.73, "debye_temperature_K": 431, "minimum_lattice_thermal_conductivity_W_per_m_K": 1.1}, "measured": ["Measured on YN (phase not stated): density 5.9 g/cm³ (theoretical density, cubic).", "Measured on YN (cubic, Fm-3m): density 5.9 g/cm³ (theoretical (fully dense) density)."], "ground_state": {"method": "r²SCAN", "program": "dft", "energy_above_hull_meV_per_atom": 105, "magnetic_order": "none"}, "notes_on_the_results": {"notes": ["The crystal is so anisotropic that its polycrystal's shear modulus, and what follows from that, is only a rough guide.", "The remaining notes are on the crystal's structure and ground state.", "The crystal lies 105 meV per atom above another structure of this formula, a measured one (COD 1538753) in space group Fm-3m."]}, "run_times": {"this_property": ["r²SCAN relaxation in a fixed cell for the elastic constants, 4 runs (4 atoms, 294 k-points): from 4 s (1 step) to 7 s (4 steps) on 4 vCPUs (AMD EPYC), summing to 22 s."]}}